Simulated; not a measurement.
{"formula": "Cs2CaMgBi2", "space_group": "P-4m2", "property": "effective masses", "method": {"name": "r²SCAN+rVV10 without spin–orbit coupling or phonons, as the bare bands' conductivity masses, averaged over each edge's carriers at 300 K", "program": "The DFT code and BoltzTraP2 26.3.1", "known_error": "Without spin–orbit coupling, masses in compounds of Tl, Pb, Bi, Po or At can be far off, and in our tests on two lead chalcogenides were about four times the measured ones or more."}, "notes": ["A carrier's mass is the harmonic mean over directions.", "The distance to the next band is the least at one k-point, among the states within 0.1 eV of the edge.", "Spin–orbit coupling on its heavy atoms can change the masses markedly.", "Spin–orbit coupling splits a degenerate valence top, and can make the holes' density-of-states mass lighter.", "The remaining notes are on the crystal's structure and ground state.", "Without spin–orbit coupling, the gap in r²SCAN+rVV10 of a compound of Pb, Bi or Po can be far wider than the real one, as it is in PbTe and Bi₂Te₃.", "With spin–orbit coupling a gap in r²SCAN+rVV10 is usually too narrow, so it needn't be nearer the real one than the gap without."], "values": {"electron_mass_mₑ": 0.16, "electron_masses_by_direction_mₑ": {"in the ab plane": 0.14, "along c": 0.21}, "electron_density_of_states_mass_mₑ": 0.15, "effective_density_of_conduction_states_at_300_K_per_cm3": 1.5e+18, "conduction_bottom_at": "Γ", "distance_to_the_next_conduction_band_eV": 0.72, "hole_mass_mₑ": 1.2, "hole_masses_by_direction_mₑ": {"in the ab plane": 0.9, "along c": 3.4}, "hole_density_of_states_mass_mₑ": 2.4, "effective_density_of_valence_states_at_300_K_per_cm3": 9.4e+19, "valence_top_at": "Z", "distance_to_the_next_valence_band_eV": 0.0}, "structure": {"cell": {"a": 5.222, "c": 8.988}, "sites": [["Cs", "2g", 0, 0.5, 0.3603], ["Ca", "1a", 0, 0, 0], ["Mg", "1b", 0.5, 0.5, 0], ["Bi", "2g", 0, 0.5, 0.8089]], "relaxed_in": "r²SCAN+rVV10", "starting_structure": "a calculated one from the Open Quantum Materials Database"}, "ground_state": {"method": "r²SCAN+rVV10", "program": "dft", "energy_above_hull_meV_per_atom": 1, "magnetic_order": "none"}, "notes_on_the_results": {"notes": ["Two bands meet at the valence top, to within 5 meV."]}, "run_times": {"this_property": ["r²SCAN+rVV10 single point with band energies (6 atoms, 36 k-points, bands at 32 k-points): 9 s on 4 vCPUs (Intel Xeon).", "r²SCAN+rVV10 single point with band energies, 5 runs (6 atoms, 36 k-points): from 7 s (bands at 145 k-points) to 12 s (bands at 253 k-points) on 16 vCPUs (AMD EPYC), summing to 46 s.", "BoltzTraP2, band interpolation and Boltzmann transport (6 atoms, 4 bands, 633 irreducible k-points): 14 s on 4 vCPUs (Intel Xeon).", "Together these used 14 vCPU-minutes."]}}